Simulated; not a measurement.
{"formula": "TiGa3", "space_group": "I4/mmm", "property": "electric field gradients and quadrupole couplings", "method": {"name": "r²SCAN", "program": "dft", "known_error": "In our tests on 74 crystals, 83 quadrupole couplings of various elements lay typically 10% from the measured ones, and within 25% four times in five, though small ones can be far off."}, "notes": ["The gradients are for atoms at rest. Vzz is the tensor's principal value of largest size. A coupling is the size of eQVzz/h, for the isotope's tabulated quadrupole moment Q (Stone, IAEA, INDC(NDS)-0833, 2021). A site's number counts its element's sites in the structure's order."], "caution": "Some of these results are doubtful; see the notes after them.", "values": {"sites": {"Ti": {"Vzz_1e21_V_per_m2": -1.25, "asymmetry": 0.0, "isotope": "49Ti", "quadrupole_coupling_size_MHz": 7.45, "highest_NQR_line_MHz": 1.6}, "Ga1": {"Vzz_1e21_V_per_m2": 10.8, "asymmetry": 0.0, "Vzz_axis": "along c", "isotope": "69Ga", "quadrupole_coupling_size_MHz": 44.6, "highest_NQR_line_MHz": 22.3}, "Ga2": {"Vzz_1e21_V_per_m2": -2.62, "asymmetry": 0.0, "Vzz_axis": "along c", "isotope": "69Ga", "quadrupole_coupling_size_MHz": 10.8, "highest_NQR_line_MHz": 5.42}}}, "structure": {"cell": {"a": 3.761, "c": 8.733}, "sites": [["Ti", "2a", 0, 0, 0], ["Ga", "2b", 0, 0, 0.5], ["Ga", "4d", 0, 0.5, 0.25]], "relaxed_in": "r²SCAN", "starting_structure": "a measured one from the Crystallography Open Database"}, "ground_state": {"method": "r²SCAN", "program": "dft", "energy_above_hull_meV_per_atom": 0, "magnetic_order": "none"}, "notes_on_the_results": {"notes": ["By Löwdin's projections, Ga1's p orbital along the axis of Vzz holds 0.53 electrons, and the two across it 0.77 each on average; Ga2's p orbital along the axis of Vzz holds 0.81 electrons, and the two across it 0.70 each on average. These counts move charge from anions to cations, so they compare only between sites with like neighbours, and to about 0.03 electron. They can explain a change of tens of percent in a gradient, but no smaller one.", "At Ti, a coarser mesh of k-points may change the gradient by up to a quarter, or by 0.04 × 10²¹ V/m² where it is small."]}, "run_times": {"this_property": ["r²SCAN single point with electric field gradients (4 atoms, 16,200 k-points): 21 s on 16 vCPUs (AMD EPYC).", "r²SCAN single point with electric field gradients (4 atoms, 6,912 k-points): 27 s on 4 vCPUs (Intel Xeon).", "r²SCAN single point (4 atoms, 3,888 k-points): 15 s on 4 vCPUs (AMD EPYC).", "Together these used 8.4 vCPU-minutes."]}}